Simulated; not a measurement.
{"property": "binding of a point defect to a dislocation", "host": "InP", "host_structure": "zinc-blende", "dislocation": "perfect 60° dislocation", "burgers_vector": "1/2⟨110⟩, 4.18 Å long", "line": "⟨110⟩", "glide_plane": "{111}", "core": "In core", "form": "glide set, with a 5/7 ring and a single period (rings as seen along the line)", "defect": "S in place of P", "series": ["Substitutes for P, and its vacancy, at the perfect 60° dislocation (In core) in InP, by defect", "S in place of P at the dislocations of InP, by dislocation"], "definition": "The defect's energy in the perfect crystal less that at its best place found at the core, each over the same cell without it, so that a positive value means attraction. The defect is defined by the atoms added and removed, and may take any shape. The main value has the Fermi level at the middle of each method's own gap, and on each side the charge that HSE06 makes stable there, among those found. The cores' own bands keep their filling.", "cell": "A periodic cell of 576 atoms, 16.7 Å long along the line, has two straight dislocations of opposite sign. Each lies 20 Å from the nearest other, and the cell was strained to cancel its mean stress, except along the line. They were begun undissociated, and the cell is too small for widely split partials. The two cores are chemically unlike, and can carry opposite charges, which shifts each one's electrostatic potential. One dislocation takes the defect.", "method": "Plane-wave PAW DFT in our DFT code, at 0 K, with no vibrations or spin–orbit coupling. Every run has a cutoff of 330 eV (the middle of its fade, and below the program's default for many elements) and Gaussian smearing of 0.01 eV. r²SCAN relaxed the structures, at its own lattice. The values in HSE06 and a dielectric-dependent r²SCAN hybrid (10.3% exact exchange, which is 1/ε∞ in r²SCAN) are single points on those. Each supercell's energy follows our DFT code's search for lower electronic states, magnetic ones included. The reference is a perfect supercell of 576 atoms with the same length along the line. Forces are under 0.02 eV/Å, at the k-point (¼, ¼, ¼). Charged cells have Kumagai and Oba's correction, with r²SCAN's static permittivity (a mean of 12.7), and the two cells are aligned by the potential at the atoms farthest from the cores. A charge counts only where our own test finds its carriers bound to the defect, and not spread through the cell or along a core. A carrier that only a hybrid's own relaxation would trap is missed.", "search": "At the core the learned potential PET-MAD made 57 relaxations, from unlike sites and from random leaps. At each charge of the main search another learned potential relaxed 36 starts. DFT relaxed 19 structures: the lowest of those and some sites picked for their strain or bonding, and at other charges its own lowest and some with a bond opened. The perfect crystal was searched likewise, with 4 in DFT.", "known_errors": "This kind of calculation missed its small check against measurements. In Si, r²SCAN binds neutral O 44% and neutral B 90% more strongly than measured, and neutral Au 53% more weakly, though measurements average over sites. A weaker check of sites, mostly against images of nitride alloys, passed with 9 of 10: in eight cases in GaN, AlN and diamond (four from one experiment) r²SCAN puts the solute on the observed side of the core, as its size alone would, and in GaN it picks the dislocation that gathers more Al, but not the one that gathers more Mg. Binding energies in other hosts, and the charge levels, are unchecked. In 15 repeats, a cell with 1.8 times the atoms changed r²SCAN's binding by 0.025 eV (3%) on average, and by up to 0.08 eV (20%) for a charged dopant in GaAs. In 5, a longer line changed it by 0.016 eV (1%) on average. In 29 random cases, two searches from different seeds, one twice as wide and neither with exchanges of atoms, gave main values within 0.05 eV in 25. For a vacancy and an interstitial in SiC they differed by 0.6 and 0.7 eV (19 and 66%). In 6 cases the energy at some charge differed by over 0.1 eV, so the other charges and the levels are less sure. On 67 bindings in 14 semiconductors, r²SCAN in VASP differed by 0.024 eV (2%) on average, and at most by 0.18 eV (43%), for Cu in InP. That leaves out five in which VASP ended in another spin state, and those in which it gave no value. In 58 tests of r²SCAN, PBEsol and RPBE on small cells, these settings gave forces within 0.5% of those at 600 eV with the default cores.", "doubts": ["A charged defect's binding here includes the electrostatic potential of a charged line, which depends on the distance to the other core, and in a real crystal on its screening."], "charge": {"at_the_core": 1, "in_the_perfect_crystal": 1}, "binding_energy_eV": {"r²SCAN": 0.19, "HSE06": 0.18, "dielectric-dependent r²SCAN hybrid": 0.19}, "agreement": "All find attraction. They span 0.01 eV, or 5% of their mean size.", "by_charge": {"+1": {"r²SCAN at the core": "4 In at 2.58–2.65 Å, 0.0 μB", "r²SCAN in the perfect crystal": "4 In at 2.65 Å, 0.0 μB", "binding_eV": {"r²SCAN": 0.19, "HSE06": 0.18}}, "0": {"r²SCAN at the core": "4 In at 2.58–2.63 Å, 1.0 μB", "r²SCAN in the perfect crystal": "leaves electrons in a band"}, "−1": {"r²SCAN at the core": "4 In at 2.55–2.64 Å, 0.0 μB, but not stable while the clean core is neutral, so the core itself may hold these carriers", "r²SCAN in the perfect crystal": "leaves electrons in a band"}, "−3": {"r²SCAN at the core": "leaves electrons in a band", "r²SCAN in the perfect crystal": "not calculated"}}, "charge_levels": {"about": "Transitions between the charges that count, in eV above the perfect crystal's valence edge, so with no shallow, hydrogen-like ones. HSE06 has only the charges that r²SCAN makes stable in or near its gap, at the core or in the crystal. The core's are given only within the window in which the clean core stays neutral, as judged by the clean array's bands and by opening or forming a bond to trap two carriers, with like trials of one.", "r²SCAN": {"crystal's_gap": 1.03, "in_the_perfect_crystal": "none found", "window": [0.22, 0.89], "at_the_core": {"+1/0": 0.81}, "binding_eV_with_the_Fermi_level_at_the_window's_ends": [0.19, 0.26]}, "HSE06": {"crystal's_gap": 1.36, "in_the_perfect_crystal": "none found", "window": [0.24, 1.2], "at_the_core": {"+1/0": 1.11}, "binding_eV_with_the_Fermi_level_at_the_window's_ends": [0.18, 0.28]}}, "by_place": {"about": "r²SCAN's binding at each unlike place that it relaxed, with the charge +1 there and in the perfect crystal.", "columns": ["x from the core's middle (Å)", "y", "the clean site's volume (% over the crystal's)", "nearest atoms", "binding (eV)"], "rows": [[3.1, 3.4, -4.0, "4 In at 2.58–2.65 Å", 0.19], [-0.4, 3.5, -4.7, "4 In at 2.60–2.63 Å", 0.13], [-10.0, 10.1, -0.1, "4 In at 2.65–2.66 Å", -0.02, "between the dislocations"], [-5.7, -0.2, -0.3, "4 In at 2.57–2.75 Å", -0.02], [-2.2, -0.2, 0.7, "4 In at 2.52–2.80 Å", -0.13], [-0.1, -3.4, 14.2, "3 In at 2.58–2.67 Å", -0.26]]}, "structures_in_r²SCAN": {"about": "Of the main states. Atoms are given in Å from the guest, with z along the line, and at the core y normal to {111}. The crystal's nearest neighbours are 2.56 Å apart. A Löwdin charge depends on its basis, and suits only a comparison of the two places.", "clean_core": {"period_ang": 4.18, "in_8.35_ang_of_line": {"rings_of_3_4_5_or_7_atoms": {"5": 2, "7": 6}, "atoms_without_their_four_usual_neighbours": {"In bonded to 1 In and 2 P": 2, "In bonded to 1 In and 3 P": 2}}, "shortest_and_longest_bonds_ang": {"In–P": [2.48, 2.73], "In–In": [2.75, 2.75]}, "least_and_greatest_bond_angle_deg": [92, 144]}, "at_the_core": {"ang_from_the_core's_middle": 4.6, "side": "the extra half-plane's (compressed)", "clean_site's_Voronoi_volume_percent_over_the_crystal's": -4.0, "clean_site's_neighbours": {"In": 4}, "electron's_potential_energy_at_the_clean_site_over_the_far_atoms'_eV": 0.19, "nearest_atoms": "4 In at 2.58–2.65 Å", "ang_off_its_site": 0.02, "host_atoms_that_moved_over_0.3_bonds": 0, "Lowdin_charge_e": -0.27, "moment_added_to_the_cell_muB": 0.0, "charge_correction_eV": 0.06, "atoms": ["S 0.00 0.00 0.00", "In -1.11 0.92 -2.14", "In 2.47 0.78 -0.15", "In -0.56 -2.57 -0.20", "In -1.14 0.93 2.21", "P 3.43 -0.22 1.93", "P -3.45 0.05 -1.92", "In -3.15 -2.28 -1.03", "P 0.45 -3.56 1.85", "P -1.08 3.41 -2.00", "P -3.45 -0.03 2.21", "P 2.46 3.29 -0.06", "P 3.44 -0.22 -2.25", "P 0.04 -0.02 4.18", "P -1.09 3.42 2.15", "P 0.04 -0.04 -4.18", "P 0.46 -3.59 -2.32", "In 2.94 -2.75 1.77"]}, "in_the_perfect_crystal": {"nearest_atoms": "4 In at 2.65 Å", "ang_off_its_site": 0.0, "host_atoms_that_moved_over_0.3_bonds": 0, "Lowdin_charge_e": -0.28, "moment_added_to_the_cell_muB": 0.0, "charge_correction_eV": 0.06, "atoms": ["S 0.00 0.00 0.00", "In 2.50 0.88 0.00", "In -1.25 0.88 2.17", "In 0.00 -2.65 0.00", "In -1.25 0.88 -2.17", "P -1.20 3.42 -2.07", "P -3.62 -0.01 2.08", "P -1.20 3.42 2.08", "P -3.62 -0.01 -2.08", "P 1.21 -3.40 -2.10", "P 3.61 -0.01 -2.10", "P 2.40 3.42 0.00", "P -2.42 -3.40 0.00", "P 3.61 -0.01 2.10", "P 1.21 -3.40 2.10", "P 0.01 -0.01 -4.18", "P 0.01 -0.01 4.18"]}}, "run_times": ["r²SCAN relaxation of the host alone in the dipole's cell, with a search for lower electronic states, in our DFT code (576 atoms): 53 s on one H200.", "a search of a defect's sites and shapes, with the learned potential PET-MAD, 2 runs (576 atoms): 176 to 229 s each on 16 vCPUs (AMD EPYC).", "r²SCAN relaxation of the defect in the dipole's cell, with a search for lower electronic states, in our DFT code, 19 runs (576 atoms): 50 to 177 s each on one H100.", "relaxations with a learned potential, and not DFT, 7 runs (576 atoms): 2 to 8 s each on one shared H100.", "r²SCAN relaxation of the host after the guest has left, in the dipole's cell, with a search for lower electronic states, in our DFT code, 4 runs (576 atoms): 56 to 59 s each on one H100.", "HSE06 single point of the defect in the dipole's cell, with a search for lower electronic states, in our DFT code, 4 runs (576 atoms): 123 to 129 s each on one H100.", "HSE06 single point of the host alone in the dipole's cell, with a search for lower electronic states, in our DFT code (576 atoms): 116 s on one H100.", "r²SCAN relaxation of carriers that the clean core traps, in the dipole's cell, with a search for lower electronic states, in our DFT code, 6 runs (576 atoms): 145 to 476 s each on one H100.", "HSE06 single point of carriers that the clean core traps, in the dipole's cell, with a search for lower electronic states, in our DFT code, 3 runs (576 atoms): 125 to 128 s each on one H100.", "dielectric-dependent r²SCAN hybrid single point of the defect in the dipole's cell, with a search for lower electronic states, in our DFT code (576 atoms): 162 s on one H100.", "dielectric-dependent r²SCAN hybrid single point of the host alone in the dipole's cell, with a search for lower electronic states, in our DFT code (576 atoms): 153 s on one H100.", "r²SCAN relaxation of the host alone in the perfect supercell, with a search for lower electronic states, in our DFT code (576 atoms): 46 s on one H100.", "r²SCAN relaxation of the defect in the perfect supercell, with a search for lower electronic states, in our DFT code, 4 runs (576 atoms): 49 to 61 s each on one H100.", "HSE06 single point of the defect in the perfect supercell, with a search for lower electronic states, in our DFT code (576 atoms): 126 s on one H100.", "HSE06 single point of the host alone in the perfect supercell, with a search for lower electronic states, in our DFT code (576 atoms): 111 s on one H200.", "dielectric-dependent r²SCAN hybrid single point of the defect in the perfect supercell, with a search for lower electronic states, in our DFT code (576 atoms): 163 s on one H100.", "dielectric-dependent r²SCAN hybrid single point of the host alone in the perfect supercell, with a search for lower electronic states, in our DFT code (576 atoms): 148 s on one H200."]}